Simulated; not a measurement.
{"series": "Core levels after adsorption of trimethylsilyl compounds, Me3SiX, on amorphous Al₂O₃ with 7.2 OH per nm²", "what_changes": "the group X", "about": "These values are gathered from the members' own records, and the series may have further members that aren't given here. A pair of members is compared in the methods that have both. The methods disagree on it if two put it in opposite orders, each by more than any stated margin, and it's otherwise too close to tell if one is within that margin. Signs are counted likewise. A percentage is null where the mean size is within the margin. Agreement between methods doesn't show that they're right.", "quantities": [{"quantity": "Si 2p3/2 binding energy from the clean face's vacuum level, in eV", "methods_and_checks": ["Plane-wave PAW DFT in VASP 6.6.1, as the difference of total energies with and without a core hole, corrected on a surface for the hole's periodic images. Each functional takes the same structure, which r²SCAN+rVV10 in our DFT code relaxed, mostly from a learned potential's proposal. Each element's binding energies are tied to one measured line, so the functionals' agreement on their size shows little, and it's their changes between members that test them. The runs have a frozen core, and on our test molecules r²SCAN's 2p shifts of Al, Si, P and S were on average 6 to 7% larger than all-electron PySCF's, by up to 0.6 eV, and some metals' were off by as large a share or more. A small shift whose initial- and final-state parts nearly cancel can be off by a larger one. A member with unlike atoms of an element gives the sort that its note names. Unless the quantity names an element, that atom can be of another element from one member to the next, as the one that binds comes first. Outside metals each face has its own zero, its vacuum level, so a change of binding energy between faces includes that of their potentials, and spectra wouldn't show it as it stands. Members can differ in their site and coverage, and their own records have the known errors."], "members": [{"member": "SiMe3F", "note": "2p3/2 of Si in SiMe3F, bonded to F and 3 C; its sort is unchecked against measurements", "r²SCAN": 107.32, "HSE06": 107.37, "PBEsol": 107.2}, {"member": "SiMe3Cl", "note": "2p3/2 of Si in SiMe3Cl (which has no bond to the surface), bonded to 3 C and Cl; its sort is unchecked against measurements", "r²SCAN": 106.12, "HSE06": 106.16, "PBEsol": 106.03}, {"member": "SiMe3(OH)", "note": "2p3/2 of Si in SiMe3(OH), bonded to O and 3 C; its sort is unchecked against measurements", "r²SCAN": 107.09, "HSE06": 107.15, "PBEsol": 107.0}, {"member": "SiMe3(OMe)", "note": "2p3/2 of Si in SiMe3(OMe), bonded to O and 3 C; its sort is unchecked against measurements", "r²SCAN": 106.8, "HSE06": 106.85, "PBEsol": 106.71}, {"member": "SiMe3(OEt)", "note": "2p3/2 of Si in SiMe3(OEt), bonded to O and 3 C; its sort is unchecked against measurements", "r²SCAN": 106.75, "HSE06": 106.81, "PBEsol": 106.66}, {"member": "SiMe3(NMe2)", "note": "2p3/2 of Si in SiMe3(NMe2), bonded to N and 3 C; its sort is unchecked against measurements", "r²SCAN": 106.32, "HSE06": 106.37, "PBEsol": 106.25}, {"member": "SiMe3(NEt2)", "note": "2p3/2 of Si in SiMe3(NEt2) (which has no bond to the surface), bonded to N and 3 C; its sort is unchecked against measurements", "r²SCAN": 105.68, "HSE06": 105.71, "PBEsol": 105.61}, {"member": "SiMe3(NC4H8)", "note": "2p3/2 of Si in SiMe3(NC4H8), bonded to N and 3 C; its sort is unchecked against measurements", "r²SCAN": 106.43, "HSE06": 106.49, "PBEsol": 106.36}], "agreement": {"margin": 0.1, "all methods": {"on_each_member's_sign": {"agree": 8, "disagree": 0}, "on_each_pair's_order": {"agree": 27, "disagree": 0, "too_close_to_tell": 1}}, "HSE06 against r²SCAN": {"on_each_member's_sign": {"agree": 8, "disagree": 0}, "on_each_pair's_order": {"agree": 27, "disagree": 0, "too_close_to_tell": 1}, "mean_difference": 0.05, "mean_absolute_difference_as_percent_of_the_mean_size": 0.0, "mean_absolute_difference_in_changes_between_members_as_percent_of_their_mean_size": 1.9}, "PBEsol against r²SCAN": {"on_each_member's_sign": {"agree": 8, "disagree": 0}, "on_each_pair's_order": {"agree": 27, "disagree": 0, "too_close_to_tell": 1}, "mean_difference": -0.0863, "mean_absolute_difference_as_percent_of_the_mean_size": 0.1, "mean_absolute_difference_in_changes_between_members_as_percent_of_their_mean_size": 2.8}}}, {"quantity": "shift of the named atom's line from the free molecule's, in eV", "methods_and_checks": ["Plane-wave PAW DFT in VASP 6.6.1, as the difference of total energies with and without a core hole, corrected on a surface for the hole's periodic images. Each functional takes the same structure, which r²SCAN+rVV10 in our DFT code relaxed, mostly from a learned potential's proposal. Each element's binding energies are tied to one measured line, so the functionals' agreement on their size shows little, and it's their changes between members that test them. The runs have a frozen core, and on our test molecules r²SCAN's 2p shifts of Al, Si, P and S were on average 6 to 7% larger than all-electron PySCF's, by up to 0.6 eV, and some metals' were off by as large a share or more. A small shift whose initial- and final-state parts nearly cancel can be off by a larger one. A member with unlike atoms of an element gives the sort that its note names. Unless the quantity names an element, that atom can be of another element from one member to the next, as the one that binds comes first. Outside metals each face has its own zero, its vacuum level, so a change of binding energy between faces includes that of their potentials, and spectra wouldn't show it as it stands. Members can differ in their site and coverage, and their own records have the known errors."], "members": [{"member": "SiMe3F", "note": "2p3/2 of Si in SiMe3F, bonded to F and 3 C; counted from free SiMe3F's Si bonded to F and 3 C; its sort is unchecked against measurements", "r²SCAN": 0.27, "HSE06": 0.29, "PBEsol": 0.18}, {"member": "SiMe3Cl", "note": "2p3/2 of Si in SiMe3Cl (which has no bond to the surface), bonded to 3 C and Cl; counted from free SiMe3Cl's Si bonded to 3 C and Cl; its sort is unchecked against measurements", "r²SCAN": -0.79, "HSE06": -0.79, "PBEsol": -0.86}, {"member": "SiMe3(OH)", "note": "2p3/2 of Si in SiMe3(OH), bonded to O and 3 C; counted from free SiMe3(OH)'s Si bonded to O and 3 C; its sort is unchecked against measurements", "r²SCAN": 0.62, "HSE06": 0.65, "PBEsol": 0.54}, {"member": "SiMe3(OMe)", "note": "2p3/2 of Si in SiMe3(OMe), bonded to O and 3 C; counted from free SiMe3(OMe)'s Si bonded to O and 3 C; its sort is unchecked against measurements", "r²SCAN": 0.49, "HSE06": 0.51, "PBEsol": 0.4}, {"member": "SiMe3(OEt)", "note": "2p3/2 of Si in SiMe3(OEt), bonded to O and 3 C; counted from free SiMe3(OEt)'s Si bonded to O and 3 C; its sort is unchecked against measurements", "r²SCAN": 0.51, "HSE06": 0.54, "PBEsol": 0.43}, {"member": "SiMe3(NMe2)", "note": "2p3/2 of Si in SiMe3(NMe2), bonded to N and 3 C; counted from free SiMe3(NMe2)'s Si bonded to N and 3 C; its sort is unchecked against measurements", "r²SCAN": 0.46, "HSE06": 0.5, "PBEsol": 0.39}, {"member": "SiMe3(NEt2)", "note": "2p3/2 of Si in SiMe3(NEt2) (which has no bond to the surface), bonded to N and 3 C; counted from free SiMe3(NEt2)'s Si bonded to N and 3 C; its sort is unchecked against measurements", "r²SCAN": -0.08, "HSE06": -0.07, "PBEsol": -0.15}, {"member": "SiMe3(NC4H8)", "note": "2p3/2 of Si in SiMe3(NC4H8), bonded to N and 3 C; counted from free SiMe3(NC4H8)'s Si bonded to N and 3 C; its sort is unchecked against measurements", "r²SCAN": 0.73, "HSE06": 0.76, "PBEsol": 0.65}], "agreement": {"margin": 0.1, "all methods": {"on_each_member's_sign": {"agree": 7, "disagree": 0, "too_close_to_tell": 1}, "on_each_pair's_order": {"agree": 25, "disagree": 0, "too_close_to_tell": 3}}, "HSE06 against r²SCAN": {"on_each_member's_sign": {"agree": 7, "disagree": 0, "too_close_to_tell": 1}, "on_each_pair's_order": {"agree": 25, "disagree": 0, "too_close_to_tell": 3}, "mean_difference": 0.0225, "mean_absolute_difference_as_percent_of_the_mean_size": 4.6, "mean_absolute_difference_in_changes_between_members_as_percent_of_their_mean_size": 2.8}, "PBEsol against r²SCAN": {"on_each_member's_sign": {"agree": 7, "disagree": 0, "too_close_to_tell": 1}, "on_each_pair's_order": {"agree": 25, "disagree": 0, "too_close_to_tell": 3}, "mean_difference": -0.0787, "mean_absolute_difference_as_percent_of_the_mean_size": 15.9, "mean_absolute_difference_in_changes_between_members_as_percent_of_their_mean_size": 1.8}}}, {"quantity": "C 1s binding energy from the clean face's vacuum level, in eV", "methods_and_checks": ["Plane-wave PAW DFT in VASP 6.6.1, as the difference of total energies with and without a core hole, corrected on a surface for the hole's periodic images. Each functional takes the same structure, which r²SCAN+rVV10 in our DFT code relaxed, mostly from a learned potential's proposal. Each element's binding energies are tied to one measured line, so the functionals' agreement on their size shows little, and it's their changes between members that test them. The runs have a frozen core, and on our test molecules r²SCAN's 2p shifts of Al, Si, P and S were on average 6 to 7% larger than all-electron PySCF's, by up to 0.6 eV, and some metals' were off by as large a share or more. A small shift whose initial- and final-state parts nearly cancel can be off by a larger one. A member with unlike atoms of an element gives the sort that its note names. Unless the quantity names an element, that atom can be of another element from one member to the next, as the one that binds comes first. Outside metals each face has its own zero, its vacuum level, so a change of binding energy between faces includes that of their potentials, and spectra wouldn't show it as it stands. Members can differ in their site and coverage, and their own records have the known errors."], "members": [{"member": "SiMe3F", "note": "1s of C in SiMe3F, bonded to 3 H and Si; its sort is unchecked against measurements", "r²SCAN": 289.95, "HSE06": 290.0, "PBEsol": 289.92}, {"member": "SiMe3Cl", "note": "1s of C in SiMe3Cl (which has no bond to the surface), bonded to 3 H and Si; the mean of 1 at 288.55 and 2 at 289.25 in r²SCAN; its sort is unchecked against measurements", "r²SCAN": 289.02, "HSE06": 289.05, "PBEsol": 289.0}, {"member": "SiMe3(OH)", "note": "1s of C in SiMe3(OH), bonded to 3 H and Si; its sort is unchecked against measurements", "r²SCAN": 290.11, "HSE06": 290.17, "PBEsol": 290.1}, {"member": "SiMe3(OMe)", "note": "1s of C in SiMe3(OMe), bonded to 3 H and O; its sort is unchecked against measurements", "r²SCAN": 292.17, "HSE06": 292.23, "PBEsol": 292.02}, {"member": "SiMe3(OEt)", "note": "1s of C in SiMe3(OEt), bonded to 2 H, O and C; its sort is unchecked against measurements", "r²SCAN": 292.33, "HSE06": 292.41, "PBEsol": 292.22}, {"member": "SiMe3(NMe2)", "note": "1s of C in SiMe3(NMe2), bonded to 3 H and N; its sort is unchecked against measurements", "r²SCAN": 291.2, "HSE06": 291.26, "PBEsol": 291.1}, {"member": "SiMe3(NEt2)", "note": "1s of C in SiMe3(NEt2) (which has no bond to the surface), bonded to 3 H and Si; its sort is unchecked against measurements", "r²SCAN": 289.22, "HSE06": 289.25, "PBEsol": 289.19}, {"member": "SiMe3(NC4H8)", "note": "1s of C in SiMe3(NC4H8), bonded to 3 H and Si; the mean of 1 at 289.40 and 2 at 290.10 in r²SCAN; its sort is unchecked against measurements", "r²SCAN": 289.87, "HSE06": 289.92, "PBEsol": 289.86}], "agreement": {"margin": 0.1, "all methods": {"on_each_member's_sign": {"agree": 8, "disagree": 0}, "on_each_pair's_order": {"agree": 27, "disagree": 0, "too_close_to_tell": 1}}, "HSE06 against r²SCAN": {"on_each_member's_sign": {"agree": 8, "disagree": 0}, "on_each_pair's_order": {"agree": 27, "disagree": 0, "too_close_to_tell": 1}, "mean_difference": 0.0525, "mean_absolute_difference_as_percent_of_the_mean_size": 0.0, "mean_absolute_difference_in_changes_between_members_as_percent_of_their_mean_size": 1.3}, "PBEsol against r²SCAN": {"on_each_member's_sign": {"agree": 8, "disagree": 0}, "on_each_pair's_order": {"agree": 27, "disagree": 0, "too_close_to_tell": 1}, "mean_difference": -0.0575, "mean_absolute_difference_as_percent_of_the_mean_size": 0.0, "mean_absolute_difference_in_changes_between_members_as_percent_of_their_mean_size": 4.1}}}, {"quantity": "shift from the substrate's own line, of a surface atom that the species has changed, in eV", "methods_and_checks": ["Plane-wave PAW DFT in VASP 6.6.1, as the difference of total energies with and without a core hole, corrected on a surface for the hole's periodic images. Each functional takes the same structure, which r²SCAN+rVV10 in our DFT code relaxed, mostly from a learned potential's proposal. Each element's binding energies are tied to one measured line, so the functionals' agreement on their size shows little, and it's their changes between members that test them. The runs have a frozen core, and on our test molecules r²SCAN's 2p shifts of Al, Si, P and S were on average 6 to 7% larger than all-electron PySCF's, by up to 0.6 eV, and some metals' were off by as large a share or more. A small shift whose initial- and final-state parts nearly cancel can be off by a larger one. A member with unlike atoms of an element gives the sort that its note names. Unless the quantity names an element, that atom can be of another element from one member to the next, as the one that binds comes first. Outside metals each face has its own zero, its vacuum level, so a change of binding energy between faces includes that of their potentials, and spectra wouldn't show it as it stands. Members can differ in their site and coverage, and their own records have the known errors."], "members": [{"member": "SiMe3F", "note": "2p3/2 of surface Al bonded to 5 O, and to F of the species; its sort is unchecked against measurements", "r²SCAN": 0.92, "HSE06": 0.94, "PBEsol": 0.88}, {"member": "SiMe3(OH)", "note": "2p3/2 of surface Al bonded to 5 O, and to O of the species; its sort is unchecked against measurements", "r²SCAN": 0.79, "HSE06": 0.8, "PBEsol": 0.74}, {"member": "SiMe3(OMe)", "note": "2p3/2 of surface Al bonded to 5 O, and to O of the species; its sort is unchecked against measurements", "r²SCAN": 0.74, "HSE06": 0.75, "PBEsol": 0.7}, {"member": "SiMe3(OEt)", "note": "2p3/2 of surface Al bonded to 5 O, and to O of the species; its sort is unchecked against measurements", "r²SCAN": 0.77, "HSE06": 0.79, "PBEsol": 0.73}, {"member": "SiMe3(NMe2)", "note": "2p3/2 of surface Al bonded to 4 O, and to N of the species; its sort is unchecked against measurements", "r²SCAN": 0.71, "HSE06": 0.74, "PBEsol": 0.66}, {"member": "SiMe3(NC4H8)", "note": "2p3/2 of surface Al bonded to 4 O, and to N of the species; its sort is unchecked against measurements", "r²SCAN": 0.77, "HSE06": 0.81, "PBEsol": 0.73}], "agreement": {"margin": 0.1, "all methods": {"on_each_member's_sign": {"agree": 6, "disagree": 0}, "on_each_pair's_order": {"agree": 5, "disagree": 0, "too_close_to_tell": 10}}, "HSE06 against r²SCAN": {"on_each_member's_sign": {"agree": 6, "disagree": 0}, "on_each_pair's_order": {"agree": 5, "disagree": 0, "too_close_to_tell": 10}, "mean_difference": 0.0217, "mean_absolute_difference_as_percent_of_the_mean_size": 2.8, "mean_absolute_difference_in_changes_between_members_as_percent_of_their_mean_size": null}, "PBEsol against r²SCAN": {"on_each_member's_sign": {"agree": 6, "disagree": 0}, "on_each_pair's_order": {"agree": 5, "disagree": 0, "too_close_to_tell": 10}, "mean_difference": -0.0433, "mean_absolute_difference_as_percent_of_the_mean_size": 5.5, "mean_absolute_difference_in_changes_between_members_as_percent_of_their_mean_size": null}}}, {"quantity": "O 1s binding energy from the clean face's vacuum level, in eV", "methods_and_checks": ["Plane-wave PAW DFT in VASP 6.6.1, as the difference of total energies with and without a core hole, corrected on a surface for the hole's periodic images. Each functional takes the same structure, which r²SCAN+rVV10 in our DFT code relaxed, mostly from a learned potential's proposal. Each element's binding energies are tied to one measured line, so the functionals' agreement on their size shows little, and it's their changes between members that test them. The runs have a frozen core, and on our test molecules r²SCAN's 2p shifts of Al, Si, P and S were on average 6 to 7% larger than all-electron PySCF's, by up to 0.6 eV, and some metals' were off by as large a share or more. A small shift whose initial- and final-state parts nearly cancel can be off by a larger one. A member with unlike atoms of an element gives the sort that its note names. Unless the quantity names an element, that atom can be of another element from one member to the next, as the one that binds comes first. Outside metals each face has its own zero, its vacuum level, so a change of binding energy between faces includes that of their potentials, and spectra wouldn't show it as it stands. Members can differ in their site and coverage, and their own records have the known errors."], "members": [{"member": "SiMe3(OH)", "note": "1s of O in SiMe3(OH), bonded to H and Si, and to Al of the surface; its sort is unchecked against measurements", "r²SCAN": 539.08, "HSE06": 539.05, "PBEsol": 538.98}, {"member": "SiMe3(OMe)", "note": "1s of O in SiMe3(OMe), bonded to C and Si, and to Al of the surface; its sort is unchecked against measurements", "r²SCAN": 538.59, "HSE06": 538.58, "PBEsol": 538.59}, {"member": "SiMe3(OEt)", "note": "1s of O in SiMe3(OEt), bonded to C and Si, and to Al of the surface; its sort is unchecked against measurements", "r²SCAN": 538.4, "HSE06": 538.4, "PBEsol": 538.4}], "agreement": {"margin": 0.1, "all methods": {"on_each_member's_sign": {"agree": 3, "disagree": 0}, "on_each_pair's_order": {"agree": 3, "disagree": 0}}, "HSE06 against r²SCAN": {"on_each_member's_sign": {"agree": 3, "disagree": 0}, "on_each_pair's_order": {"agree": 3, "disagree": 0}, "mean_difference": -0.0133, "mean_absolute_difference_as_percent_of_the_mean_size": 0.0, "mean_absolute_difference_in_changes_between_members_as_percent_of_their_mean_size": 4.4}, "PBEsol against r²SCAN": {"on_each_member's_sign": {"agree": 3, "disagree": 0}, "on_each_pair's_order": {"agree": 3, "disagree": 0}, "mean_difference": -0.0333, "mean_absolute_difference_as_percent_of_the_mean_size": 0.0, "mean_absolute_difference_in_changes_between_members_as_percent_of_their_mean_size": 14.7}}}, {"quantity": "N 1s binding energy from the clean face's vacuum level, in eV", "methods_and_checks": ["Plane-wave PAW DFT in VASP 6.6.1, as the difference of total energies with and without a core hole, corrected on a surface for the hole's periodic images. Each functional takes the same structure, which r²SCAN+rVV10 in our DFT code relaxed, mostly from a learned potential's proposal. Each element's binding energies are tied to one measured line, so the functionals' agreement on their size shows little, and it's their changes between members that test them. The runs have a frozen core, and on our test molecules r²SCAN's 2p shifts of Al, Si, P and S were on average 6 to 7% larger than all-electron PySCF's, by up to 0.6 eV, and some metals' were off by as large a share or more. A small shift whose initial- and final-state parts nearly cancel can be off by a larger one. A member with unlike atoms of an element gives the sort that its note names. Unless the quantity names an element, that atom can be of another element from one member to the next, as the one that binds comes first. Outside metals each face has its own zero, its vacuum level, so a change of binding energy between faces includes that of their potentials, and spectra wouldn't show it as it stands. Members can differ in their site and coverage, and their own records have the known errors."], "members": [{"member": "SiMe3(NMe2)", "note": "1s of N in SiMe3(NMe2), bonded to 2 C and Si, and to Al of the surface; its sort is unchecked against measurements", "r²SCAN": 404.9, "HSE06": 405.0, "PBEsol": 404.97}, {"member": "SiMe3(NEt2)", "note": "1s of N in SiMe3(NEt2) (which has no bond to the surface), bonded to 2 C and Si; its sort is unchecked against measurements", "r²SCAN": 403.58, "HSE06": 403.65, "PBEsol": 403.69}, {"member": "SiMe3(NC4H8)", "note": "1s of N in SiMe3(NC4H8), bonded to 2 C and Si, and to Al of the surface; its sort is unchecked against measurements", "r²SCAN": 404.71, "HSE06": 404.83, "PBEsol": 404.79}], "agreement": {"margin": 0.1, "all methods": {"on_each_member's_sign": {"agree": 3, "disagree": 0}, "on_each_pair's_order": {"agree": 3, "disagree": 0}}, "HSE06 against r²SCAN": {"on_each_member's_sign": {"agree": 3, "disagree": 0}, "on_each_pair's_order": {"agree": 3, "disagree": 0}, "mean_difference": 0.0967, "mean_absolute_difference_as_percent_of_the_mean_size": 0.0, "mean_absolute_difference_in_changes_between_members_as_percent_of_their_mean_size": 3.8}, "PBEsol against r²SCAN": {"on_each_member's_sign": {"agree": 3, "disagree": 0}, "on_each_pair's_order": {"agree": 3, "disagree": 0}, "mean_difference": 0.0867, "mean_absolute_difference_as_percent_of_the_mean_size": 0.0, "mean_absolute_difference_in_changes_between_members_as_percent_of_their_mean_size": 3.0}}}]}